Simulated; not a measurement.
{"material": "amorphous SiO₂/largely crystalline HfO₂ with an oxide layer of 50% Tm and 50% Y", "family": "dipole layers between amorphous silica and largely crystalline hafnia", "design": {"dopant": "Y", "codopant": "Tm", "share": 50}, "added_cations_1e14_per_cm2": {"Tm": 3.63, "Y": 3.63}, "method": "Learned potentials made this structure. NEP89 quenched the two films, and PET-MAD relaxed them, and then, with every mass set to 25 u, melted the middle of the stack at 5000 K, held it at 3200 K for 4.5 ps, cooled it to 1400 K in 9 ps and then to 100 K, and relaxed it. r²SCAN in our DFT code at 500 eV (PAW, Γ point, dipole correction) then relaxed it for up to 12 steps, towards 0.12 eV/Å. Atoms tagged 0 stayed where the potentials put them, and those tagged 2 moved as one body. The undoped stacks' and crystalline oxides' values were calculated beforehand in our DFT code, with the same PAW files. A threshold shift is the vacuum step of a blank, which is the same stack with a layer of HfO₂, less this stack's. The learned potential is poor for open 4f shells, so it melted Lu in place of Tm, and only the DFT relaxation tells the two apart. There Tm is trivalent, with its 4f electrons held in the core, so their levels are left out of the gap.", "check_against_measurements": "This method missed its check: for six elements, differences between mean shifts were 0.32 V off, where 0.25 was allowed and predicting no change gives 0.44. That supports a large change's direction, and not its size. The other quantities are unchecked. No measured shift was compared for Tm. Measured with Y alone, in other stacks: −0.14 V for 0.1 nm of its oxide, and −0.22 V for 0.7 nm (Zheng et al., IEEE Transactions on Electron Devices, 2022).", "limits": "There is no silicon channel, gate metal or fixed charge, and the layer was put at the interface by hand. The potentials have no explicit long-range electrostatics. PET-MAD's energies favour large dipoles more than r²SCAN's do, so it probably exaggerates differences between layers. The slab's free faces can set its gap. The melt's height is fixed by an assumed volume for each oxide, which the added thickness mostly repeats.", "note": "This is one small glass. Its step scatters from glass to glass by 0.6 to 1.2 V, depending on the layer, so only the mean of many is a prediction. A state's shares are as our DFT code divides it among the atoms, and another division would give other shares.", "caution": "Some of these results are doubtful; see the notes after them.", "zero_of_the_shifts": "The blank only adds HfO₂ to HfO₂, which should shift nothing, yet its vacuum step lies 0.26 ± 0.05 V from that of the stack with no layer, for an unknown cause. So the zero of these shifts is unsure by about that much, and those from the blank were mostly more negative than the measured ones.", "threshold_shift_of_all_cells_V": {"mean": -0.305, "standard_error": 0.077, "cells": 127, "mean_from_the_stack_with_no_layer": -0.043}, "r2SCAN": {"vacuum_step_hafnia_less_silica_eV": -0.706, "slab_gap_eV": 3.802, "highest_filled_state_shares": {"O": 0.95, "Si": 0.0, "Hf": 0.04, "Y": 0.0, "Tm": 0.0}, "lowest_empty_state_shares": {"O": 0.49, "Si": 0.03, "Hf": 0.07, "Y": 0.24, "Tm": 0.17}, "threshold_shift_V": -0.975, "largest_force_left_eV_per_angstrom": 0.105, "dopants": {"Tm": {"effective_coordination_number": 5.45, "oxygen_bond_angstrom": 2.226, "share_of_its_oxygens_on_Si": 0.35, "share_of_its_oxygens_on_Hf": 0.7}, "Y": {"effective_coordination_number": 5.52, "oxygen_bond_angstrom": 2.259, "share_of_its_oxygens_on_Si": 0.3, "share_of_its_oxygens_on_Hf": 0.7}}, "Si_O_Si_bridges": 42, "oxygens_on_one_Si": 12, "O_O_bonds": 0}, "structure_from_the_learned_potentials": {"cell_angstrom": [10.5, 10.5, 29.0], "elements": "O O Si O O Si O Si Si O O O Si O O O O O O O O O O Si O O O O O Si Si O Si Si O O O O Si O O O O Si Si O Si Si Si O O Si Si O Si O O O Si O O O Si O Si O O Si O O O Si O O Hf O O O Hf O Hf O O O O O O Hf O O Hf O O O O O Hf O Hf O Hf O Hf O Hf Hf O Hf Hf Hf O Hf O O Hf O O Hf O Hf O Hf O O O O O O O O Hf Hf O Hf O O O O Hf O Hf O O O O Y O O Y Y O O O O Tm O O O Tm Tm O Y O Tm", "tags": "10111001000001111011110001100110010111100010001010000010110100100001101012122121121112211211112112221122221222212121212211221221111211122221121211111111111111111111", "positions_angstrom": [[7.07, 7.317, 11.487], [4.267, 9.809, 8.643], [2.721, 2.833, 10.303], [8.208, 0.628, 16.669], [0.742, 5.311, 11.961], [1.011, 0.326, 6.596], [6.202, 9.382, 6.722], [8.979, 9.684, 12.39], [4.406, 6.244, 7.064], [1.91, 1.123, 5.494], [3.037, 5.492, 7.455], [6.726, 3.792, 5.035], [10.164, 8.204, 6.483], [1.205, 6.71, 9.867], [0.064, 10.246, 12.261], [3.08, 1.388, 9.678], [9.142, 4.146, 10.625], [7.624, 4.59, 7.453], [2.07, 9.607, 10.341], [5.278, 0.752, 16.125], [3.926, 3.602, 11.007], [1.724, 2.597, 11.6], [8.337, 10.475, 7.713], [10.288, 6.881, 9.024], [7.386, 8.302, 8.762], [1.954, 3.797, 9.207], [8.402, 9.491, 10.888], [5.408, 3.419, 7.316], [9.9, 5.67, 8.018], [1.572, 9.524, 11.872], [7.829, 6.941, 12.93], [10.489, 1.35, 7.301], [3.357, 1.663, 6.021], [9.788, 4.562, 12.039], [8.288, 2.269, 6.381], [8.749, 5.582, 12.81], [3.079, 6.263, 12.109], [9.987, 1.736, 18.351], [7.909, 8.053, 10.277], [9.252, 4.658, 5.531], [2.946, 2.609, 7.302], [0.332, 9.541, 5.87], [5.165, 9.205, 14.205], [2.288, 4.052, 7.63], [7.985, 3.82, 6.063], [8.599, 2.178, 9.017], [8.001, 3.059, 10.234], [4.647, 9.438, 7.102], [2.829, 10.41, 9.137], [0.233, 6.815, 5.848], [1.908, 10.267, 7.82], [6.268, 4.406, 8.306], [8.918, 1.454, 7.619], [4.84, 5.424, 5.699], [7.278, 1.703, 13.06], [10.433, 8.205, 8.097], [1.207, 7.997, 12.181], [6.654, 3.831, 9.746], [7.622, 9.087, 7.376], [9.176, 7.055, 10.164], [4.16, 0.255, 6.249], [5.475, 5.844, 8.273], [9.464, 0.357, 17.699], [4.175, 7.852, 6.855], [10.364, 5.351, 6.486], [8.543, 8.26, 6.323], [1.026, 4.237, 6.629], [1.64, 6.602, 11.449], [6.804, 6.759, 14.17], [4.233, 2.712, 5.105], [7.593, 2.207, 11.546], [5.255, 3.833, 5.72], [3.232, 4.513, 16.688], [6.605, 0.822, 23.905], [4.506, 0.677, 18.126], [6.608, 4.322, 23.915], [1.354, 0.82, 23.906], [5.181, 0.836, 20.098], [2.65, 9.563, 23.536], [0.169, 9.827, 17.161], [4.824, 4.573, 17.925], [9.375, 2.57, 22.146], [0.324, 4.408, 20.139], [10.047, 3.238, 12.923], [5.95, 4.503, 16.285], [9.047, 7.822, 23.958], [6.653, 6.069, 21.953], [4.162, 0.435, 14.282], [8.027, 7.733, 19.94], [6.65, 9.572, 21.948], [9.765, 3.72, 18.581], [8.931, 9.783, 18.838], [7.807, 0.963, 20.172], [0.206, 7.68, 20.232], [6.654, 2.579, 21.951], [2.951, 1.779, 17.681], [6.619, 2.467, 19.941], [1.402, 6.066, 21.953], [2.652, 2.566, 23.539], [6.606, 7.823, 23.906], [7.138, 9.598, 19.935], [5.624, 2.565, 18.11], [7.902, 9.569, 23.532], [4.122, 9.565, 22.146], [10.488, 0.82, 22.432], [7.902, 2.568, 23.536], [8.814, 8.267, 13.177], [7.902, 6.069, 23.538], [2.651, 6.064, 23.541], [10.487, 7.819, 22.432], [3.795, 7.816, 23.963], [1.961, 9.008, 16.739], [3.8, 4.315, 23.965], [8.958, 5.85, 18.463], [5.236, 7.817, 22.435], [5.474, 7.998, 20.287], [4.124, 6.067, 22.152], [4.824, 7.766, 18.439], [1.354, 7.816, 23.908], [10.491, 4.32, 22.436], [3.626, 6.184, 18.732], [1.291, 5.825, 16.111], [9.047, 0.817, 23.957], [9.374, 9.57, 22.14], [0.747, 4.09, 17.193], [3.795, 0.811, 23.959], [1.404, 2.576, 21.952], [8.444, 3.712, 16.867], [5.545, 4.366, 20.175], [0.984, 7.193, 17.708], [9.598, 7.858, 18.508], [5.241, 4.319, 22.44], [2.689, 10.336, 15.558], [2.171, 2.797, 16.153], [6.251, 6.102, 18.302], [4.127, 2.569, 22.152], [1.4, 9.567, 21.949], [9.05, 4.317, 23.959], [5.236, 0.817, 22.433], [1.549, 4.457, 14.655], [7.337, 5.804, 19.954], [1.358, 4.319, 23.914], [6.058, 9.602, 18.182], [9.375, 6.069, 22.149], [0.505, 1.974, 15.322], [9.719, 3.71, 15.049], [8.075, 3.877, 19.788], [2.507, 7.42, 15.498], [1.605, 6.121, 19.78], [2.861, 4.156, 12.783], [3.039, 2.282, 14.282], [7.756, 2.693, 14.259], [5.343, 7.646, 16.446], [8.262, 7.973, 16.867], [7.732, 5.938, 16.499], [2.538, 10.386, 12.84], [9.868, 5.868, 15.617], [3.394, 9.289, 18.137], [1.022, 1.557, 13.303], [6.812, 2.49, 16.181], [5.729, 1.373, 13.347], [6.826, 9.363, 16.03], [8.199, 0.319, 13.235], [4.604, 7.302, 14.565]]}, "structure_after_r2SCAN": {"cell_angstrom": [10.5, 10.5, 29.0], "elements": "O O Si O O Si O Si Si O O O Si O O O O O O O O O O Si O O O O O Si Si O Si Si O O O O Si O O O O Si Si O Si Si Si O O Si Si O Si O O O Si O O O Si O Si O O Si O O O Si O O Hf O O O Hf O Hf O O O O O O Hf O O Hf O O O O O Hf O Hf O Hf O Hf O Hf Hf O Hf Hf Hf O Hf O O Hf O O Hf O Hf O Hf O O O O O O O O Hf Hf O Hf O O O O Hf O Hf O O O O Y O O Y Y O O O O Tm O O O Tm Tm O Y O Tm", "tags": "10111001000001111011110001100110010111100010001010000010110100100001101012122121121112211211112112221122221222212121212211221221111211122221121211111111111111111111", "positions_angstrom": [[6.977, 7.297, 11.395], [4.267, 9.809, 8.643], [2.646, 2.837, 10.317], [7.796, 0.802, 16.409], [0.606, 5.374, 11.919], [1.011, 0.326, 6.596], [6.202, 9.382, 6.722], [8.802, 9.713, 12.37], [4.406, 6.244, 7.064], [1.91, 1.123, 5.494], [3.037, 5.492, 7.455], [6.726, 3.792, 5.035], [10.164, 8.204, 6.483], [1.209, 6.717, 9.857], [-0.115, 10.258, 12.199], [3.037, 1.381, 9.712], [9.044, 4.197, 10.547], [7.624, 4.59, 7.453], [1.965, 9.58, 10.266], [4.878, 0.861, 15.93], [3.83, 3.616, 11.044], [1.589, 2.646, 11.561], [8.337, 10.475, 7.713], [10.288, 6.881, 9.024], [7.386, 8.302, 8.762], [1.922, 3.793, 9.189], [8.268, 9.517, 10.861], [5.408, 3.419, 7.316], [9.9, 5.67, 8.018], [1.402, 9.573, 11.777], [7.666, 6.956, 12.869], [10.489, 1.35, 7.301], [3.357, 1.663, 6.021], [9.659, 4.619, 11.972], [8.288, 2.269, 6.381], [8.59, 5.604, 12.742], [2.957, 6.333, 12.206], [9.557, 1.907, 18.106], [7.876, 8.051, 10.263], [9.252, 4.658, 5.531], [2.946, 2.609, 7.302], [0.332, 9.541, 5.87], [4.829, 9.277, 14.0], [2.288, 4.052, 7.63], [7.985, 3.82, 6.063], [8.599, 2.178, 9.017], [7.949, 3.056, 10.199], [4.647, 9.438, 7.102], [2.815, 10.408, 9.141], [0.233, 6.815, 5.848], [1.908, 10.267, 7.82], [6.268, 4.406, 8.306], [8.918, 1.454, 7.619], [4.84, 5.424, 5.699], [7.078, 1.725, 12.95], [10.433, 8.205, 8.097], [1.078, 8.049, 12.147], [6.587, 3.808, 9.737], [7.622, 9.087, 7.376], [9.187, 7.101, 10.172], [4.16, 0.255, 6.249], [5.475, 5.844, 8.273], [9.054, 0.528, 17.436], [4.175, 7.852, 6.855], [10.364, 5.351, 6.486], [8.543, 8.26, 6.323], [1.026, 4.237, 6.629], [1.542, 6.644, 11.463], [6.567, 6.784, 14.034], [4.233, 2.712, 5.105], [7.503, 2.15, 11.448], [5.255, 3.833, 5.72], [2.78, 4.632, 16.598], [6.12, 1.007, 23.628], [4.087, 0.794, 17.92], [6.124, 4.507, 23.638], [0.869, 1.005, 23.628], [4.757, 0.994, 19.861], [2.165, 9.748, 23.259], [-0.239, 10.005, 16.883], [4.412, 4.736, 17.728], [8.891, 2.755, 21.868], [-0.13, 4.596, 19.899], [9.856, 3.273, 12.824], [5.46, 4.651, 16.009], [8.562, 8.007, 23.68], [6.169, 6.254, 21.676], [3.87, 0.529, 14.112], [7.617, 7.92, 19.691], [6.165, 9.757, 21.67], [9.306, 3.893, 18.367], [8.507, 9.951, 18.563], [7.385, 1.153, 19.89], [-0.22, 7.86, 19.964], [6.17, 2.763, 21.674], [2.498, 1.843, 17.538], [6.185, 2.642, 19.68], [0.917, 6.251, 21.676], [2.167, 2.751, 23.262], [6.121, 8.008, 23.629], [6.725, 9.776, 19.685], [5.186, 2.708, 17.856], [7.417, 9.754, 23.254], [3.637, 9.75, 21.868], [10.003, 1.005, 22.154], [7.418, 2.753, 23.258], [8.633, 8.293, 13.148], [7.418, 6.254, 23.261], [2.166, 6.249, 23.263], [10.002, 8.004, 22.155], [3.311, 8.001, 23.686], [1.543, 9.137, 16.49], [3.315, 4.499, 23.688], [8.537, 6.023, 18.23], [4.752, 8.001, 22.158], [5.05, 8.156, 20.018], [3.64, 6.251, 21.875], [4.426, 7.918, 18.166], [0.869, 8.001, 23.631], [10.006, 4.504, 22.158], [3.21, 6.376, 18.487], [0.894, 5.959, 15.89], [8.562, 1.001, 23.679], [8.889, 9.755, 21.863], [0.291, 4.229, 16.976], [3.31, 0.996, 23.681], [0.92, 2.761, 21.675], [7.972, 3.88, 16.662], [5.066, 4.526, 19.895], [0.569, 7.359, 17.456], [9.184, 8.023, 18.248], [4.756, 4.503, 22.162], [2.294, 10.418, 15.274], [1.772, 2.922, 16.058], [5.844, 6.253, 18.054], [3.642, 2.754, 21.875], [0.916, 9.752, 21.672], [8.565, 4.502, 23.682], [4.751, 1.001, 22.156], [1.234, 4.541, 14.5], [6.918, 6.01, 19.712], [0.873, 4.504, 23.636], [5.656, 9.75, 17.936], [8.89, 6.254, 21.872], [0.159, 2.066, 15.205], [9.365, 3.805, 14.921], [7.623, 4.069, 19.571], [2.15, 7.531, 15.292], [1.181, 6.294, 19.53], [2.727, 4.171, 12.804], [2.767, 2.382, 14.235], [7.476, 2.806, 14.082], [5.0, 7.756, 16.193], [7.868, 8.118, 16.603], [7.283, 6.09, 16.242], [2.358, 10.508, 12.658], [9.485, 5.986, 15.392], [2.985, 9.423, 17.863], [0.766, 1.607, 13.239], [6.37, 2.636, 15.94], [5.52, 1.41, 13.212], [6.454, 9.503, 15.803], [8.004, 0.345, 13.206], [4.233, 7.358, 14.314]]}, "notes_on_the_results": {"known_limit": "Where our DFT code holds a lanthanide's 4f shell in the core, it uses pslibrary's PAW files with an added f projector. That projector was set by agreement with VASP, so a repeat in VASP isn't wholly independent. "}, "run_times": ["melt and quench of 2 cells with the learned potential PET-MAD, 64 runs (164 atoms): 2,358 to 5,002 s each on 4 vCPUs (AMD EPYC, Intel Xeon).", "r²SCAN relaxation in our DFT code, 128 runs (164 atoms): 153 to 1,364 s each on 16 vCPUs (AMD EPYC, Intel Xeon).", "HSE06 single point in our DFT code, 4 runs (164 atoms): 832 to 1,126 s each on 16 vCPUs (AMD EPYC, Intel Xeon)."]}